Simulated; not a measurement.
{"formula": "Ca3Sc2Si3O12", "space_group": "Ia-3d", "property": "lattice thermal conductivity", "of": {"temperature_K": 300}, "method": {"name": "the phonons' Boltzmann equation with three-phonon, four-phonon and isotope scattering, and wave-like tunnelling between branches, on forces from r²SCAN", "program": "The DFT code, phono3py 4.13 and FourPhonon 1.3, with our own scripts for the force constants and the isotopes' scattering", "known_error": "In our test of r²SCAN near 300 K on 44 crystals that are bonded in three dimensions, it lay typically 13% above single crystals' measured values and 50% above polycrystals', and one in ten was off by a factor of 2. Our tests used an earlier version of our scripts."}, "notes": ["The conductivity is a mean over directions, for the perfect lattice as it is at 0 K, whether or not that survives to this temperature.", "The force constants were fitted to the forces in 18 randomly displaced supercells, with Born charges found by perturbation theory with r²SCAN.", "The strongest bonds set the cubic forces' share, which says little of a loosely held atom.", "The carriers' medians are weighted by the heat that each mode carries, and that of the free path needn't be the product of the other two. These medians follow whichever modes still carry the heat, so more scattering can raise them.", "Branches are counted from the lowest at each wavevector.", "The phonons' mesh has 125 wavevectors, and a listed mode's share of the heat is that of all its equivalent wavevectors together. The modes nearest Γ also stand for the longer waves that the mesh misses, so their shares, and those of the lowest frequencies, depend on the mesh.", "Tunnelling between branches is in the conductivity, and is left out of the shares of the heat and of the medians.", "The grains' walls are taken to scatter every phonon.", "Wavevectors q are in the reciprocal axes of the conventional cell.", "The remaining notes are on the crystal's structure and ground state.", "The gap in r²SCAN is typically 20 to 30% too narrow, by our tests."], "structure": {"cell": {"a": 12.242}, "sites": [["Ca", "24c", 0.125, 0, 0.25], ["Sc", "16a", 0, 0, 0], ["Si", "24d", 0.375, 0, 0.25], ["O", "96h", 0.0402, 0.0504, 0.6586]], "relaxed_in": "r²SCAN", "starting_structure": "a measured one from the Crystallography Open Database"}, "values": {"conductivity_W_per_m_K": 5.9, "isotopically_pure_conductivity_W_per_m_K": 5.9, "conductivity_in_100_nm_grains_W_per_m_K": 4.2, "frequency_below_which_heat_is_carried_in_100_nm_grains_cm-1": {"50%": 100, "90%": 273}, "percent_of_heat_by_the_lowest_three_branches_in_100_nm_grains": 57, "lattice_thermal_diffusivity_mm2_per_s": 2.3, "isochoric_heat_capacity_MJ_per_m3_K": 2.51, "heat_carriers": {"median_free_path_nm": 39, "median_speed_km_per_s": 4.4, "median_lifetime_ps": 7.8, "percent_of_heat_capacity_that_carries_half_the_heat": 0.49}, "frequency_below_which_heat_is_carried_cm-1": {"50%": 69, "90%": 219}, "percent_of_heat_by_frequency_cm-1": {"0 to 50": 23, "50 to 100": 40, "100 to 150": 20, "150 to 200": 5, "200 to 250": 4, "250 to 300": 2, "300 to 350": 2, "over 350": 4}, "percent_of_heat_by_branch": {"1": 24, "2": 20, "3": 26, "4": 2, "5": 3, "6": 1, "7 to 240": 24}, "modes_that_carry_the_most_heat": [{"branch": 3, "at": "q = (1/5, 1/5, 0)", "equivalent_wavevectors": 12, "frequency_cm-1": 64, "speed_km_per_s": 8.1, "lifetime_ps": 14, "percent_of_heat": 15.2}, {"branch": 1, "at": "q = (1/5, 1/5, 0)", "equivalent_wavevectors": 12, "frequency_cm-1": 35, "speed_km_per_s": 4.4, "lifetime_ps": 33, "percent_of_heat": 10.5}, {"branch": 2, "at": "q = (1/5, 1/5, 0)", "equivalent_wavevectors": 12, "frequency_cm-1": 40, "speed_km_per_s": 5.1, "lifetime_ps": 18, "percent_of_heat": 7.9}, {"branch": 3, "at": "q = (2/5, 1/5, 1/5)", "equivalent_wavevectors": 24, "frequency_cm-1": 108, "speed_km_per_s": 7.1, "lifetime_ps": 5.6, "percent_of_heat": 6.6}, {"branch": 1, "at": "q = (2/5, 1/5, 1/5)", "equivalent_wavevectors": 24, "frequency_cm-1": 62, "speed_km_per_s": 4.5, "lifetime_ps": 10, "percent_of_heat": 4.9}, {"branch": 2, "at": "q = (2/5, 1/5, 1/5)", "equivalent_wavevectors": 24, "frequency_cm-1": 65, "speed_km_per_s": 4.7, "lifetime_ps": 8.6, "percent_of_heat": 4.5}, {"branch": 3, "at": "q = (2/5, 0, 0)", "equivalent_wavevectors": 6, "frequency_cm-1": 94, "speed_km_per_s": 8.0, "lifetime_ps": 6.6, "percent_of_heat": 2.8}, {"branch": 1, "at": "q = (3/5, 1/5, 0)", "equivalent_wavevectors": 24, "frequency_cm-1": 74, "speed_km_per_s": 3.9, "lifetime_ps": 8.7, "percent_of_heat": 2.8}], "heat_capacity_weighted_anharmonic_linewidth_percent_of_frequency": 1.1, "cubic_forces_at_classical_thermal_displacements_percent_of_harmonic": 14, "four_phonon_percent_of_heat_carrying_phonons_scattering": 4, "tunnelling_percent_of_conductivity": 19}, "ground_state": {"method": "r²SCAN", "program": "dft", "energy_above_hull_meV_per_atom": 0, "magnetic_order": "none"}, "notes_on_the_results": {"notes": ["The isotopes' scattering is by Tamura's formula, with each atom's density of modes from our own sum over 4,166 wavevectors, in place of phono3py's widths.", "The conductivity may not be converged, since the mesh of phonons has only 125 wavevectors.", "The conductivity would be 4% higher without four-phonon scattering, and 1% higher in the relaxation-time approximation.", "Our own correction for the longest sound waves, which phono3py's mesh samples poorly, gives 15% of the conductivity.", "Tunnelling isn't calculated again for the mean values without four-phonon scattering, with one isotope of each element and in grains, but is held at 1.1 W/(m K).", "By the fitted force constants, the lowest optical mode at Γ is 119 cm⁻¹, with 52% of its kinetic energy on Ca, 25% on Sc and 17% on O; and the lowest mode of the waves that double the cell, at N, is 83 cm⁻¹, moving the atoms mostly across the wavevector, with 35% of its kinetic energy on O, 29% on Ca, 21% on Sc and 15% on Si.", "A separate calculation of its harmonic spectrum, by frozen waves, found no imaginary mode at its own wavevectors."]}, "run_times": {"this_property": ["Drawing of randomly displaced supercells: 6 s on 4 vCPUs (AMD EPYC).", "r²SCAN single point, 22 runs: from 29 s (320 atoms, 1 k-point) to 2.1 min (400 atoms, 2 k-points) on 16 vCPUs, summing to 23 min.", "r²SCAN DFPT permittivity and Born charges with their ground state (80 atoms, 3×3×3 k-mesh, further k-points of its own for the field's response): 65 s on 16 vCPUs (AMD EPYC).", "phono3py and FourPhonon, phonon Boltzmann transport with three-phonon scattering and randomly sampled four-phonon processes, after a fit of force constants to given forces (80 atoms, 125 three-phonon q-points): 15 min on 60 vCPUs (Intel Xeon).", "Together these used 21 vCPU-hours."]}}